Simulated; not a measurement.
{"formula": "Sb4Te3Se3", "space_group": "Cm", "property": "relaxed structure and formation energy", "method": {"name": "r²SCAN+rVV10", "program": "dft", "known_error": "On layered crystals in our tests, it missed measured formation enthalpies by 0.08 eV per atom and volumes by 1.9% on average. Its competing phases and elements may have used one too. Put on one zero, their energies agreed within 0.13 meV per atom in nine of ten, but about one magnetic run in fifty ended in another state."}, "notes": ["A learned potential took the relaxation's first steps, and DFT finished it. No distortion of lower symmetry was looked for, except any that an order of spins or orbitals brings, so the crystal may be unstable against one.", "The hull is built from a list of measured and predicted phases of these elements, in the same method. Most of those were relaxed by a learned potential and then loosely by DFT, which in a few left the potential's cell as it was.", "A label such as Sb1 counts that element's sites, in the structure's order.", "The formation energy is relative to rhombohedral Sb, trigonal Te and trigonal Se.", "Our list of phases has no other structure of this formula, so none was compared.", "The relaxed crystal is itself among the listed phases, one from the Materials Project.", "Without spin–orbit coupling, a narrow gap in r²SCAN+rVV10 of a compound of Sb, Te, Hg or Tl can be too wide as well as too narrow.", "With spin–orbit coupling a gap in r²SCAN+rVV10 is usually too narrow, so it needn't be nearer the real one than the gap without."], "caution": "Some of these results are doubtful; see the notes after them.", "structure": {"cell": {"a": 20.249, "b": 4.159, "c": 7.199, "beta": 96.97}, "sites": [["Sb", "2a", 0, 0, 0], ["Sb", "2a", 0.18, 0, 0.3885], ["Sb", "2a", 0.4971, 0, 0.4998], ["Sb", "2a", 0.6774, 0, 0.8991], ["Te", "2a", 0.4119, 0, 0.807], ["Te", "2a", 0.7654, 0, 0.5897], ["Te", "2a", 0.9111, 0, 0.3008], ["Se", "2a", 0.0897, 0, 0.6987], ["Se", "2a", 0.253, 0, 0.088], ["Se", "2a", 0.5885, 0, 0.1969]], "relaxed_in": "r²SCAN+rVV10", "before_relaxation": {"source": "a calculated one from the Materials Project", "space_group": "Cm", "cell": {"a": 20.319, "b": 4.21, "c": 7.286, "beta": 96.72}, "sites": [["Sb", "2a", 0, 0, 0], ["Sb", "2a", 0.1811, 0, 0.389], ["Sb", "2a", 0.499, 0, 0.5007], ["Sb", "2a", 0.6797, 0, 0.8976], ["Te", "2a", 0.4117, 0, 0.8066], ["Te", "2a", 0.7679, 0, 0.587], ["Te", "2a", 0.9124, 0, 0.3033], ["Se", "2a", 0.092, 0, 0.6988], ["Se", "2a", 0.2543, 0, 0.088], ["Se", "2a", 0.5892, 0, 0.197]]}}, "values": {"formation_energy_eV_per_atom": -0.214, "energy_above_hull_meV_per_atom": 3, "cohesive_energy_eV_per_atom": 2.89, "band_gap_eV": 0.23, "gap_is_direct": true, "least_direct_gap_eV": 0.23, "density_g_per_cm3": 6.11, "volume_Å3_per_atom": 30.09, "magnetic_order": "none", "formation_energy_with_spin_orbit_eV_per_atom": -0.205, "band_gap_with_spin_orbit_eV": 0.0, "states_at_fermi_level_with_spin_orbit_per_eV_per_atom": 0.0, "dimensions_of_bonding": 2, "is_polar": true, "nearest_neighbours_Å": {"Sb–Se": 2.76, "Sb–Te": 2.97}, "neighbours": {"Sb1 and Sb3": "3 Te at 2.97 to 2.98 Å and 3 Se at 2.99 to 3.04 Å [SbTe₃Se₃ octahedron, angles 86 to 92°]", "Sb2": "4 Se (1 at 2.76, 2 at 3.01 and 1 at 3.05 Å) and 2 Te at 2.97 Å [SbSe₄Te₂ octahedron, uneven bonds]", "Sb4": "5 Se (2 at 2.83, 1 at 2.96 and 2 at 2.99 Å) and 1 Te at 3.02 Å [SbSe₅Te octahedron, angles 88 to 95°]", "Te1, Te2 and Te3": "3 Sb at 2.97 to 3.02 Å", "Se1 and Se3": "6 Sb at 2.96 to 3.05 Å", "Se2": "3 Sb (1 at 2.76 and 2 at 2.83 Å)"}, "lowest_mixture_of_other_formulas": [{"formula": "Sb2Te2Se", "space_group": "R-3m", "share_of_atoms": 0.75, "formation_energy_eV_per_atom": -0.194, "structure_is_from": "the Materials Project"}, {"formula": "Sb2Se3", "space_group": "Pnma", "share_of_atoms": 0.25, "formation_energy_eV_per_atom": -0.289, "structure_is_from": "the Materials Project"}], "energy_above_that_mixture_meV_per_atom": 3}, "measured": ["Measured on Sb2Se1.5Te1.5 (alloy): optical gap 0.09 eV (optical properties)."], "notes_on_the_results": {"notes": ["The values with spin–orbit coupling rest on a further run, with no atom moved. All the others leave it out. The states at the Fermi level that it has with the coupling are averaged over about 0.1 eV, and the mesh of k-points doesn't resolve so few.", "With a gap as narrow as this crystal's, r²SCAN+rVV10 can put the wrong valley lowest, as it does in Ge.", "Through their 3 Te and 3 Se, Sb1 and Sb3 each share edges with 9 Sb, and corners with 3 Sb (Sb–Se–Sb 178 to 180°). Through its 2 Te and 4 Se, Sb2 shares edges with 9 Sb, and corners with 3 Sb (Sb–Se–Sb 179°). Through its 1 Te and 5 Se, Sb4 shares edges with 9 Sb, and corners with 3 Sb (Sb–Se–Sb 178 to 180°).", "The strongest bonds, judged by their lengths, form layers, and the shortest contact between those is Te–Te at 3.80 Å.", "No moments survive from a start with parallel spins.", "The band gap is direct, at Γ.", "With spin–orbit coupling any gap is at most 0.03 eV."]}, "run_times": {"relaxation_and_ground_state": ["r²SCAN+rVV10 single point, 4 runs (10 atoms, 36 k-points): from 8 s to 24 s (spin-polarised, light settings) on 4 vCPUs, summing to 61 s.", "r²SCAN+rVV10 relaxation (10 atoms, 60 k-points, 8 steps): 37 s on 4 vCPUs (Intel Xeon 6975P-C).", "r²SCAN+rVV10 relaxation (10 atoms, 144 k-points, 5 steps): 4 s on one H100 GPU.", "r²SCAN+rVV10 single point with band energies, 3 runs (10 atoms, 100 k-points): from 17 s (bands at 5 k-points) to 70 s (bands at 127 k-points) on 4 vCPUs, summing to 1.9 min.", "r²SCAN+rVV10+SOC single point with band energies (10 atoms, 36 k-points, bands at 11 k-points): 44 s on 4 vCPUs (AMD EPYC 9R45).", "r²SCAN+rVV10+SOC single point with band energies (10 atoms, 36 k-points, with a search for the band edges over many further k-points): 4 s on one H100 GPU.", "r²SCAN+rVV10+SOC single point with density of states (10 atoms, 80 k-points, 640-point k-mesh for the density of states): 4.9 min on 16 vCPUs (AMD EPYC).", "Together these used 95 vCPU-minutes and 8 s of an H100."]}}